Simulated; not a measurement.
{"formula": "Ga3AlAs4", "space_group": "P-43m", "property": "a dopant's or impurity's charge states, levels and formation energy", "of": {"defect": "interstitial Mn"}, "series": ["Guests between the atoms in Ga3AlAs4 (P-43m)", "Mn between the atoms in different crystals"], "results": {"r²SCAN": {"method": {"name": "r²SCAN supercell at one k-point, searched from several starting structures in PBEsol, with more supplied afterwards, corrected for its size, and set against HSE06's band edges, with the energies of the states that are stable or nearly so from a larger supercell of 96 atoms at four k-points", "program": "VASP 6.6.1 for the supercells and the alignment of the band edges, and our DFT code for the host's permittivities, gap in HSE06 and competing phases, with our own scripts for the search, the relaxations and the size correction", "known_error": "As it's run here, against 10 measured levels of interstitials (all in Si or Ge), this method was 0.08 eV off on average, or 7% of the gap (18% at worst), where guessing mid-gap is 27% off. Any that it didn't find in the gap (2) count as at its edge. That passed our mark. The tests of the method as it's run here weren't blind: the calculation, and our rules for which values count, were refined after results on those cases had been seen, though nothing was fitted to them. Formation energies were checked only for 8 interstitial 3d metals in Si, and were 0.43 eV (16%) from measured ones on average, and mostly too low.", "formation_energies": "They are VASP's, all lowered by 0.02 eV, which is our DFT code's difference from it on single points at a charge of +2, each with its own elements. That is because VASP's PAW files here are lighter."}, "values": {"host_band_gap_in_HSE06_eV": 1.67, "stable_charges": [2, 1, 0], "transition_levels": [{"charges": "+2/+1", "above_valence_band_eV": 1.05, "below_conduction_band_eV": 0.62}, {"charges": "+1/0", "above_valence_band_eV": 1.18, "below_conduction_band_eV": 0.49}], "formation_energy_with_fermi_level_at_valence_band_top_eV": {"+2": 0.4, "+1": 1.45, "0": 2.63, "-1": 4.38}, "formation_energy_with_fermi_level_in_mid_gap_eV": 2.07, "growth_for_these_energies": {"favours_the_defect": "most", "chemical_potentials_from_elements_at_0_K_eV": {"Mn": -0.4}, "in_equilibrium_with": ["solid MnGa from the Materials Project", "solid GaAs from the Materials Project", "solid Mn₃As₂ from our own calculations"]}, "unpaired_electrons": {"+2": 5, "+1": 4, "0": 5}, "capture_of_a_carrier": {"check_of_the_relaxation_energy": {"method": "r²SCAN in VASP, on its own structures, corrected for each cell's size", "in_the_first_supercell_at_one_k_point_eV": 0.51, "in_96_atoms_with_four_k_points_eV": 0.58}, "charge_before": 1, "captures": "hole", "zero_phonon_line_eV": 1.05, "relaxation_energy_eV": 0.51, "mean_phonon_energy_meV": null, "huang_rhys_factor": null, "classical_barrier_to_nonradiative_capture_eV": null, "emission_peak_if_radiative_eV": 0.54, "emission_width_at_300_K_eV": 0.39}}, "bader_charges": {"method": "Bader's partition of r²SCAN's density in our DFT code, on VASP's structures and spins, in units of e. They are usually much smaller than formal charges.", "by_the_cell's_charge": {"+2": {"guest": 0.96, "nearest_neighbours": [{"element": "Ga", "count": 6, "in_the_perfect_crystal": 0.77}, {"element": "As", "count": 4, "mean_charge": -1.11, "in_the_perfect_crystal": -1.1}]}, "+1": {"guest": 0.73, "nearest_neighbours": [{"element": "Ga", "count": 2, "mean_charge": 0.67, "in_the_perfect_crystal": 0.77}, {"element": "Al", "count": 2, "mean_charge": 2.09, "in_the_perfect_crystal": 2.1}, {"element": "As", "count": 4, "mean_charge": -1.17, "in_the_perfect_crystal": -1.1}]}, "0": {"guest": 0.88, "nearest_neighbours": [{"element": "Ga", "count": 1, "mean_charge": 0.27, "in_the_perfect_crystal": 0.77}, {"element": "As", "count": 4, "mean_charge": -1.19, "in_the_perfect_crystal": -1.1}]}}}, "second_code": {"method": "Our DFT code repeated the stable states in r²SCAN as single points on VASP's structures and spins, with its own PAW files and its own energies of the elements. It then searched each for a lower electronic state, with the spin free and the atoms held. The structures, the band edges, any change in a larger supercell and any hydrogen-like estimate are taken from the first calculation, so those aren't checked.", "levels_above_valence_band": {"(+2/+1)": {"VASP_eV": 1.05, "dft_eV": 1.05, "difference_as_percent_of_the_gap": 0.2}, "(+1/0)": {"VASP_eV": 1.18, "dft_eV": 1.21, "difference_as_percent_of_the_gap": 1.6}}, "formation_energy_from_the_elements_in_mid_gap": {"VASP_eV": 1.69, "dft_eV": 1.67, "difference_as_percent": -1.1}, "search_by_charge": {"+2": "It found no state more than 0.05 eV lower.", "+1": "It found no state more than 0.05 eV lower.", "0": "It found no state more than 0.05 eV lower."}}}, "HSE06": {"method": {"name": "HSE06 supercell at one k-point, with the atoms relaxed from where r²SCAN left them after a search in PBEsol, and from the structures that were supplied afterwards, and corrected for its size, with r²SCAN's changes of energy in a larger supercell of 96 atoms at four k-points", "program": "Our DFT code, after the semilocal runs in VASP 6.6.1, with our own scripts for the search, the relaxations and the size correction", "known_error": "As it's run here, against 9 measured levels of interstitials (all in Si or Ge), this method was 0.13 eV off on average, or 12% of the gap (28% at worst), where guessing mid-gap is 26% off. Any that it didn't find in the gap (2) count as at its edge. That missed our pass mark, since it lacked over a fifth of the levels. It gave no value for 1 more. The tests of the method as it's run here weren't blind: the calculation, and our rules for which values count, were refined after results on those cases had been seen, though nothing was fitted to them."}, "values": {"host_band_gap_eV": 1.67, "stable_charges": [2, 0], "further_charges_may_be_stable": true, "transition_levels": [{"charges": "+2/0", "above_valence_band_eV": 1.16, "below_conduction_band_eV": 0.51}]}}, "DD-RSH-CAM": {"method": {"name": "DD-RSH-CAM supercell at one k-point, with the atoms relaxed from where r²SCAN left them after a search in PBEsol, and also from where the other hybrid did, and from the structures that were supplied afterwards, and corrected for its size, with r²SCAN's changes of energy in a larger supercell of 96 atoms at four k-points", "program": "Our DFT code, after the semilocal runs in VASP 6.6.1, with our own scripts for the search, the relaxations and the size correction", "known_error": "As it's run here, against 9 measured levels of interstitials (all in Si or Ge), this method was 0.23 eV off on average, or 20% of the gap (54% at worst), and mostly too high, where guessing mid-gap is 26% off. Any that it didn't find in the gap (2) count as at its edge. That missed our pass mark, since it lacked over a fifth of the levels. It gave no value for 1 more. The tests of the method as it's run here weren't blind: the calculation, and our rules for which values count, were refined after results on those cases had been seen, though nothing was fitted to them."}, "values": {"host_band_gap_eV": 1.89, "stable_charges": [2, 0], "transition_levels": [{"charges": "+2/0", "above_valence_band_eV": 1.22, "below_conduction_band_eV": 0.67}]}}}, "formation_energy_from_the_elements_in_mid_gap": {"about": "The guest comes from its element at 0 K, and any atom that it replaces returns to its own, so no compound limits their chemical potentials. The Fermi level is in the middle of HSE06's gap, and each method has its own lowest charge there. The elements have r²SCAN's structures and magnetic orders in each method, but for weak moments and moves worth under 0.05 eV, and any change that r²SCAN found in a larger supercell is added in each. Unless it's noted otherwise, the r²SCAN and rev-vdW-DF2 values are VASP's, shifted by our DFT code's difference from it on single points in r²SCAN. The HSE06 value comes from the same code and supercells as its levels, with no dispersion forces. The rev-vdW-DF2 value comes from single points in VASP on r²SCAN's structures and spins, at each charge within 0.5 eV of the lowest in r²SCAN. HSE06's and rev-vdW-DF2's formation energies haven't been checked against measurements. HSE06's value rests on elemental Mn, and a hybrid is poorly suited to a magnetic metal.", "r²SCAN": {"program": "VASP, shifted towards our DFT code", "charge": 2, "energy_eV": 1.67}, "HSE06": {"program": "our DFT code", "charge": 2, "energy_eV": 1.1, "by_charge_with_fermi_level_at_valence_band_top_eV": {"+2": -0.57, "0": 1.75}}, "rev-vdW-DF2": {"program": "VASP, shifted towards our DFT code", "charge": 2, "energy_eV": 2.25}, "agreement": {"on_the_sign": "they agree", "spread_eV": 1.15, "spread_as_percent_of_the_mean_size": 69}}, "explaining_quantities": {"about": "These are for the first supercell, and the charges that came out stable, except those whose energy is only an estimate. Each functional relaxes from the last one's structure, and stops once it's predicted to gain under 8 meV more (16 in r²SCAN, after its first step), so distances may be a few hundredths of an Å off its own minimum, or still the last one's. One k-point can split bonds that should be equal, by as much as 6% for a soft centre in a narrow gap, and so a splitting of that size doesn't show a real distortion. A guest's move off its site may be false too. Orbitals are Kohn–Sham ones at the supercell's one k-point, which misses the band edges, and count from that functional's own valence-band top with no correction for the cell's charge, so they aren't transition levels. The nearest atoms needn't all be bonded.", "host_band_edges_on_r²SCAN's_structure_with_the_mean_potentials_aligned": {"r²SCAN": {"valence_band_top_eV": 0.0, "conduction_band_bottom_eV": 1.28}, "HSE06": {"valence_band_top_eV": -0.18, "conduction_band_bottom_eV": 1.49}}, "host_static_permittivity_in_r²SCAN_principal_values": [12.6, 12.6, 12.6], "r²SCAN": {"moments_and_shares": "within VASP's atomic spheres", "by_charge": {"+2": {"nearest_atoms_Å": {"As": [2.51, 2.52, 2.51, 2.52], "Ga": [2.93, 2.94, 2.94, 2.94, 2.95, 2.95]}, "largest_move_of_a_host_atom_Å": 0.11, "the_cell's_moment_μB": 5, "moment_on_the_guest_μB": 4.12, "highest_filled_orbital": {"eV": -0.65, "percent_on_the_guest": 8}, "lowest_empty_orbital": {"eV": 1.26, "percent_on_the_guest": 64}}, "+1": {"nearest_atoms_Å": {"As": [2.44, 2.47, 2.65, 2.68], "Ga": [2.47, 2.95, 2.98], "Al": [2.94, 2.96]}, "largest_move_of_a_host_atom_Å": 0.25, "the_cell's_moment_μB": 4, "moment_on_the_guest_μB": 3.69, "highest_filled_orbital": {"eV": 0.82, "percent_on_the_guest": 53}, "lowest_empty_orbital": {"eV": 1.56, "percent_on_the_guest": 48}}, "0": {"no_atom_moved_in_this_functional": true, "nearest_atoms_Å": {"As": [2.44, 2.56, 2.57, 2.57], "Ga": [2.47]}, "largest_move_of_a_host_atom_Å": 2.33, "the_cell's_moment_μB": 5, "moment_on_the_guest_μB": 4.1, "highest_filled_orbital": {"eV": 0.47, "percent_on_the_guest": 14}, "lowest_empty_orbital": {"eV": 1.65, "percent_on_the_guest": 39}}}}, "HSE06": {"moments_and_shares": "Hirshfeld's and Voronoi's, in our DFT code", "by_charge": {"+2": {"no_atom_moved_in_this_functional": true, "nearest_atoms_Å": {"As": [2.51, 2.52, 2.51, 2.52], "Ga": [2.93, 2.94, 2.94, 2.94, 2.95, 2.95]}, "largest_move_of_a_host_atom_Å": 0.11, "the_cell's_moment_μB": 5, "moment_on_the_guest_μB": 4.25, "highest_filled_orbital": {"eV": -0.72, "percent_on_the_guest": 2}, "lowest_empty_orbital": {"eV": 1.82, "percent_on_the_guest": 23}}, "0": {"nearest_atoms_Å": {"As": [2.45, 2.59, 2.6, 2.61], "Ga": [2.51]}, "largest_move_of_a_host_atom_Å": 2.33, "the_cell's_moment_μB": 5, "moment_on_the_guest_μB": 4.38, "highest_filled_orbital": {"eV": 0.46, "percent_on_the_guest": 6}, "lowest_empty_orbital": {"eV": 2.16, "percent_on_the_guest": 18}}}}, "DD-RSH-CAM": {"moments_and_shares": "Hirshfeld's and Voronoi's, in our DFT code", "by_charge": {"+2": {"nearest_atoms_Å": {"As": [2.55, 2.54, 2.54, 2.55], "Ga": [2.94, 2.95, 2.95, 2.95, 2.96, 2.96]}, "largest_move_of_a_host_atom_Å": 0.12, "the_cell's_moment_μB": 5, "moment_on_the_guest_μB": 4.47, "highest_filled_orbital": {"eV": -0.73, "percent_on_the_guest": 1}, "lowest_empty_orbital": {"eV": 2.0, "percent_on_the_guest": 9}}, "0": {"nearest_atoms_Å": {"As": [2.46, 2.63, 2.65, 2.65], "Ga": [2.6]}, "largest_move_of_a_host_atom_Å": 2.32, "the_cell's_moment_μB": 5, "moment_on_the_guest_μB": 4.62, "highest_filled_orbital": {"eV": 0.47, "percent_on_the_guest": 4}, "lowest_empty_orbital": {"eV": 2.29, "percent_on_the_guest": 3}}}}}, "structure": {"host": {"relaxed_in": "r²SCAN", "relaxed_by": "our DFT code", "cell": {"a": 5.671}, "sites": [["Ga", "3c", 0, 0.5, 0.5], ["Al", "1a", 0, 0, 0], ["As", "4e", 0.2498, 0.2498, 0.2498]], "starting_structure": "an ordered model of a disordered alloy, made by putting other elements into a structure from the Materials Project or the Crystallography Open Database and relaxing it with the learned potential PET-OMat"}, "defect_in_r²SCAN": {"supercell_vectors_Å": [[-5.671, -5.671, 5.671], [-5.671, 5.671, 5.671], [-5.671, 0.0, -11.342]], "the_16_nearest_atoms_from_the_guest_by_charge_Å": {"+2": [["As", 1.45, 1.45, -1.45], ["As", -1.46, -1.45, -1.45], ["As", 1.46, -1.45, 1.45], ["As", -1.46, 1.45, 1.45], ["Ga", 0.0, -2.93, 0.0], ["Ga", 0.0, 0.0, 2.94], ["Ga", -0.01, 0.0, -2.94], ["Ga", 0.0, 2.94, 0.0], ["Ga", 2.95, 0.01, 0.0], ["Ga", -2.95, 0.01, 0.0], ["As", 1.44, 4.27, 1.43], ["As", -1.44, 4.27, -1.43], ["As", 1.44, 1.43, 4.27], ["As", -1.44, 1.43, -4.27], ["As", -1.42, -1.43, 4.28], ["As", -1.43, -4.28, 1.43]], "+1": [["As", 1.59, 1.57, -0.98], ["As", -1.57, -1.61, -1.01], ["Ga", -0.02, -0.04, -2.47], ["As", -1.4, 1.4, 1.77], ["As", 1.42, -1.43, 1.76], ["Al", 0.06, 2.91, 0.4], ["Ga", -2.92, -0.05, 0.37], ["Al", -0.02, -2.94, 0.38], ["Ga", 2.95, 0.02, 0.39], ["Ga", 0.03, 0.0, 3.25], ["As", -1.41, 1.38, -3.88], ["As", 1.41, -1.43, -3.89], ["As", -1.42, 4.23, -1.03], ["As", -4.25, 1.41, -1.06], ["As", 4.27, -1.45, -1.04], ["As", 1.43, -4.29, -1.05]], "0": [["As", 1.4, -1.42, -1.41], ["Ga", -1.41, 1.48, 1.4], ["As", -1.52, -1.4, 1.52], ["As", -1.52, 1.52, -1.41], ["As", 1.39, 1.53, 1.53], ["Al", 2.76, 0.06, -2.76], ["Ga", 2.76, -2.77, 0.06], ["Ga", -0.07, -2.76, -2.79], ["Al", 2.76, 0.09, 2.93], ["Ga", -0.09, 2.93, -2.78], ["Al", -2.94, 0.09, -2.77], ["Ga", -0.09, -2.78, 2.93], ["Ga", 2.78, 2.93, 0.1], ["Ga", -2.93, -2.78, 0.09], ["Al", -2.97, 0.0, 2.96], ["Ga", -3.03, 3.02, -0.07]]}}}, "notes": {"on all the methods": ["Charges from +3 to −3 were calculated, in a supercell of 48 atoms whose images lie 9.8 Å apart. There, at one mean-value k-point, away from Γ, VASP relaxed 162 defect structures with PBEsol, and then, with r²SCAN, the best at each charge that the defect held. A relaxation stops, often at its first step in the second functional, once it is predicted to gain under 4 meV more in the first or 8 meV in the second (16 after its first step), and that gain is counted. One that runs out of steps may have up to 50 meV left. The size correction (after Kumagai and Oba) uses a static permittivity of 12.6. Of the structures in PBEsol, 84 began from random places, at charges of +2, +1, 0 and −1. An earlier best structure at each such charge was also relaxed further in PBEsol, towards a tolerance of 0.2 meV. Where PBEsol left other forms near the best there, the lowest few were relaxed in r²SCAN too. Last, six in PBEsol began from the best structure of a nearby charge. That stage, with its finds carried to nearby charges, lowered the first supercell's own state by 0.08 eV at +1, 0.06 eV at 0 and 0.25 eV at −1. Since the first supercell's size can decide between close structures, two more of them, at charges of +1 and 0, were relaxed in r²SCAN in a larger one too. No clearly lower state came of that. After all that, two more structures were supplied, since other runs of ours suggested a lower state or a further stable charge. At 0 and −1 there were two that we had reached by relaxations, at this charge or others, from a structure that our searches by DFT had found for another guest in this crystal. Each was relaxed in r²SCAN in the first supercell and, if it was sound there, in the larger one, which decides. That lowered r²SCAN's own state by 0.31 eV at 0 and 0.66 eV at −1. Each form that we had reached so was also tried in PBEsol at any nearby charge where it seemed promising, and only the best were supplied.", "But for what was supplied, only its likeliest places and some random ones were calculated, so a lower one may have been missed.", "A guest that takes a host atom's site, and leaves that atom between the others, can count as this defect too, but the search often misses such forms. The values aren't compared with those of the two as separate defects, which may cost less.", "At a charge of 0 it has in effect taken one Ga's site in the first supercell, so the atom without a site is the host's.", "Only the nearest neighbours are listed, so longer bonds may be left out.", "Every value leaves out spin–orbit coupling, which in r²SCAN narrows the host's gap by 0.10 eV (8%).", "The host was relaxed with its symmetry kept. On a coarser k-mesh that both codes took, VASP's gap with the supercell's PAW files differs from our DFT code's in HSE06 by −0.017 eV (−1.0%), and in DD-RSH-CAM by −0.084 eV (−4.5%). The conduction-band bottom is set by our DFT code's gap, so depths below it from VASP's cells would change by as much against VASP's own.", "DD-RSH-CAM's share of exact exchange comes from the electronic permittivity in r²SCAN, and wasn't made self-consistent. Fitted to the screening in the random-phase approximation on r²SCAN's bands, its inverse range is 1.20 Å⁻¹.", "The search can still miss a lower structure. In 91 settled defects of a random sample, twelve further random starting structures at each charge that they held lowered the least energy at some Fermi level by over 0.1 eV in 11, in r²SCAN's first supercell. The median of those falls was 0.4 eV (17% of the gap), and the largest 1.9 eV. Counting unstable charges too, 27 of 424 states fell by over 0.1 eV. This record's search had one more round than was tested there, and how often that still misses a structure wasn't measured.", "At a charge of +1, 0 and −1, the search's last stage replaced its earlier state, for a gain of under 0.5 eV. That earlier state could still be the lower in a larger supercell or a hybrid.", "To scale any error here, 0.1 eV is 6% of this crystal's gap in HSE06. The tests and other runs of ours that the methods' notes cite mostly used earlier builds of the programs."], "on r²SCAN": ["Aligned by the mean electrostatic potential, HSE06's valence-band top lies 0.18 eV below r²SCAN's, and its conduction-band bottom 0.21 eV above r²SCAN's, whose gap is 1.28 eV with the supercell's settings. Unless it is said below, a deep level stays put while those edges move, so its depth changes by that edge's shift.", "With r²SCAN, VASP also relaxed the states that are stable or nearly so in a larger supercell, of 96 atoms whose images lie 13.9 Å apart, and corrected them likewise. That changed their energies by −0.04 eV at +2, −0.03 eV at +1, −0.13 eV at 0 and −0.12 eV at −1. In that cell they and the perfect crystal were last relaxed with four k-points in place of one, which by itself changed their energies by up to 0.10 eV. The results include those changes, while the structures and the relaxation that follows a capture are the first cell's. Any other charge takes the change of the nearest one that was repeated. Counting from the valence-band top, the first cell alone gave (+2/+1) at 1.04 eV; (+1/0) at 1.28 eV.", "No negative state was found to be stable in the gap (though the crossing (0/−1) lies only 0.08 eV inside the conduction band).", "At a charge of +2, with five unpaired electrons and 93% of the atoms' spin on one Mn, it has 4 As at 2.52 Å and 6 Ga at 2.94 Å. At a charge of +1, with four unpaired electrons and 94% of the atoms' spin on one Mn, it has 4 As at 2.44 to 2.68 Å, 2 Ga at 2.47 to 2.95 Å and 2 Al at 2.95 Å. At a charge of 0, with five unpaired electrons and 92% of the atoms' spin on one Mn, it has 4 As at 2.44 to 2.57 Å and 1 Ga at 2.47 Å, and one Ga atom has moved 2.3 Å away from it.", "These energies put the crystal 3 meV per atom above its competing phases of other formulas, which is within the functional's error, so it is taken as level with them, which narrows the chemical potentials' range or fixes them. From its element at 0 K, whatever else that would form, it costs 0.40 eV less.", "At a charge of +1 the defect can capture a hole from the valence-band top, which frees 1.05 eV. The atoms then rearrange, by 27.9 amu^½ Å in mass-weighted distance, and give 0.51 eV to phonons, so the emission peaks at 0.54 eV. Of that relaxation, 0.02 eV is the correction for the cell's size, mostly for the ions' polarisation beyond it. The motion and its forces are only those within the cell. An atom moves by 1.5 Å or more, even to the nearest copy of the final structure. Any error in HSE06's gap passes into these energies. One pair of parabolas doesn't describe so long a move, so the phonons' energy, the Huang–Rhys factor and the barrier can't be trusted. This isn't the light of a transition within Mn's own d or f shells, which wasn't calculated. In our tests of an earlier version of this method in GaN, emission peaks were 0.15 to 0.9 eV too low, or 4 to 26% of its gap.", "Where Mn has a partly filled d or f shell, its levels are less sure, since r²SCAN misplaces such a shell.", "With the Fermi level at the valence-band top, the formation energy is 7.61 eV at a charge of −2 and 10.69 eV at −3. By these runs those charges are never stable, and in a larger cell the defect may not keep them.", "The charge +1 is stable by only 0.07 eV, which is within this method's error, so it may not be stable at all.", "The chemical potentials rest on energies at 0 K in r²SCAN, by our DFT code, of the elements, the host and any competing phases, each relaxed within its symmetry and searched for lower magnetic states in small cells. Those phases were picked from lists of known and predicted crystals by earlier calculations and learned potentials' estimates, so one may have been missed. Unmeasured cells that seem to be only the host with a little of the guest weren't counted."], "on HSE06": ["Our DFT code then relaxed the perfect cell and nine of the defect's structures in HSE06, on the same lattice. The perfect cell's atoms hardly moved. The valence-band top and the gap of 1.67 eV are HSE06's by our DFT code for the crystal's own cell, whose atoms were relaxed likewise, but on a k-mesh and with its symmetry kept. That hardly changed the gap.", "At each structure's end our DFT code searched for a lower electronic state, with the net spin free. The atoms were held in that search, so it can miss a state that is lower only once they have moved. At a charge of −3 it found a state 0.91 eV lower, with a net moment of 4.0 μB, which isn't counted, since a carrier is in a band or a wide orbital there, which gains too much by exchange with itself in so small a cell.", "Last, this hybrid relaxed the defect straight from each supplied structure. At 0 and −1 that gave the state that counts, whose gain on relaxing is from there.", "With r²SCAN, VASP also relaxed the states that are stable or nearly so in a larger supercell, of 96 atoms whose images lie 13.9 Å apart, and corrected them likewise. That changed their energies by −0.04 eV at +2, −0.03 eV at +1, −0.13 eV at 0 and −0.12 eV at −1. In that cell they and the perfect crystal were last relaxed with four k-points in place of one, which by itself changed their energies by up to 0.10 eV. HSE06 wasn't run in that cell, and its energies at those charges are given the same changes. Any other charge takes the change of the nearest one that was repeated.", "As the Fermi level rises through the gap, the defect's charge goes from +2 to 0. (+2/0) lies 1.16 eV above the valence-band top and 0.51 eV below the conduction-band bottom. It takes more than one electron at once, but there the charge +1 lies 0.09 eV higher, so near that a negative U isn't shown. No negative state was found to be stable in the gap (though the crossing (0/−1) lies only 0.25 eV inside the conduction band).", "Counting from the valence-band top, the study from r²SCAN's energies, in the same gap, has (+2/+1) at 1.05 eV; (+1/0) at 1.18 eV.", "At a charge of +2, with five unpaired electrons and 85% of the atoms' spin on one Mn, it has 4 As at 2.52 Å and 6 Ga at 2.94 Å. At a charge of 0, with five unpaired electrons and 88% of the atoms' spin on one Mn, it has 4 As at 2.45 to 2.61 Å and 1 Ga at 2.51 Å, and one Ga atom has moved 2.3 Å away from it.", "The defect's own relaxation in HSE06 gained 0.00 eV at +2, 0.01 eV at +1, 0.03 eV at 0, 0.02 eV at −1, 0.05 eV at −2 and 0.04 eV at −3.", "The following capture's numbers are only for information, and aren't settled, since one of its two states isn't counted as stable. At a charge of 0 the defect can capture a hole from the valence-band top, which frees 1.07 eV. The atoms then rearrange, by 26.0 amu^½ Å in mass-weighted distance, and give 0.74 eV to phonons, so the emission peaks at 0.34 eV. Of that relaxation, 0.02 eV is the correction for the cell's size, mostly for the ions' polarisation beyond it. The motion and its forces are only those within the cell. An atom moves by 1.5 Å or more, even to the nearest copy of the final structure. Any error in HSE06's gap passes into these energies. So this capture's relaxation may include a step from one well to another, which one pair of parabolas doesn't describe, and no phonon energy, Huang–Rhys factor, barrier or width is given. This capture is at the level (+1/0), 1.07 eV above the valence-band top and 0.60 eV below the conduction-band bottom. That isn't among the levels above, since the state at a charge of +1 misses being stable by 0.09 eV where it comes nearest. In that state, with four unpaired electrons and 93% of the atoms' spin on one Mn, it has 4 As at 2.44 to 2.69 Å, 3 Ga at 2.48 to 2.98 Å and 2 Al at 2.96 Å. The guest has a host atom's site at a charge of 0 but not at +1, so the zero-phonon line and any relaxation energy include that rearrangement, which a capture may not bring about.", "Where Mn has a partly filled d or f shell, its levels are less sure, since its starting structures and spins come mostly from semilocal functionals, and a hybrid too can misplace such a shell."], "on DD-RSH-CAM": ["Our DFT code then relaxed the perfect cell and eleven of the defect's structures in DD-RSH-CAM, on the same lattice. The perfect cell's atoms moved by up to 0.01 Å, which gained 0.01 eV, and the defect's structures were given the same moves beforehand. The valence-band top and the gap of 1.89 eV are DD-RSH-CAM's by our DFT code for the crystal's own cell, whose atoms were relaxed likewise, but on a k-mesh and with its symmetry kept. That widened the gap by 0.01 eV. DD-RSH-CAM's share of exact exchange falls from 100% at short range to 9% at long range, which is the inverse of the crystal's electronic permittivity, and is half way between at 0.4 Å.", "At each structure's end our DFT code searched for a lower electronic state, with the net spin free. The atoms were held in that search, so it can miss a state that is lower only once they have moved. At a charge of −3 it found a state 3.04 eV lower, with a net moment of 4.0 μB, which isn't counted, since a carrier is in a band or a wide orbital there, which gains too much by exchange with itself in so small a cell.", "At a charge of +1 the defect was also relaxed from the structure and spin that it has in HSE06, which gave no clearly lower state that it holds tightly. At a charge of 0 the defect was also relaxed from the structure and spin that it has in HSE06, which gave no clearly lower state that it holds tightly. Last, this hybrid relaxed the defect straight from each supplied structure. At 0 and −1 that gave the state that counts, whose gain on relaxing is from there.", "With r²SCAN, VASP also relaxed the states that are stable or nearly so in a larger supercell, of 96 atoms whose images lie 13.9 Å apart, and corrected them likewise. That changed their energies by −0.04 eV at +2, −0.03 eV at +1, −0.13 eV at 0 and −0.12 eV at −1. In that cell they and the perfect crystal were last relaxed with four k-points in place of one, which by itself changed their energies by up to 0.10 eV. DD-RSH-CAM wasn't run in that cell, and its energies at those charges are given the same changes. Any other charge takes the change of the nearest one that was repeated.", "As the Fermi level rises through the gap, the defect's charge goes from +2 to 0. (+2/0) lies 1.22 eV above the valence-band top and 0.67 eV below the conduction-band bottom. It takes more than one electron at once (negative U), and there the charge +1 lies 0.30 eV higher. No negative state was found to be stable in the gap (though the crossing (0/−1) lies only 0.36 eV inside the conduction band).", "Counting from the valence-band top, the study from r²SCAN's energies, in HSE06's gap of 1.7 eV, has (+2/+1) at 1.05 eV; (+1/0) at 1.18 eV. That puts (+2/+1) 0.62 eV and (+1/0) 0.49 eV below HSE06's conduction-band bottom.", "At a charge of +2, with five unpaired electrons and 89% of the atoms' spin on one Mn, it has 4 As at 2.55 Å and 6 Ga at 2.95 Å. At a charge of 0, with five unpaired electrons and 92% of the atoms' spin on one Mn, it has 4 As at 2.46 to 2.65 Å and 1 Ga at 2.60 Å, and one Ga atom has moved 2.3 Å away from it.", "The defect's own relaxation in DD-RSH-CAM gained 0.01 eV at +2, 0.22 eV at +1, 0.10 eV at 0, 0.11 eV at −1, 0.47 eV at −2 and 0.23 eV at −3.", "The following capture's numbers are only for information, and aren't settled, since one of its two states isn't counted as stable. At a charge of +1 the defect can capture an electron from the conduction-band bottom, which frees 0.98 eV. The atoms then rearrange, by 27.4 amu^½ Å in mass-weighted distance, and give 0.79 eV to phonons, so the emission peaks at 0.19 eV. Of that relaxation, 0.02 eV is the correction for the cell's size, mostly for the ions' polarisation beyond it. The motion and its forces are only those within the cell. An atom moves by 1.5 Å or more, even to the nearest copy of the final structure. Any error in DD-RSH-CAM's gap passes into these energies. So this capture's relaxation may include a step from one well to another, which one pair of parabolas doesn't describe, and no phonon energy, Huang–Rhys factor, barrier or width is given. This capture is at the level (+1/0), 0.91 eV above the valence-band top and 0.98 eV below the conduction-band bottom. That isn't among the levels above, since the state at a charge of +1 misses being stable by 0.30 eV where it comes nearest. In that state, with four unpaired electrons and 87% of the atoms' spin on one Mn, it has 4 As at 2.53 to 2.56 Å, 4 Ga at 2.90 to 2.94 Å and 2 Al at 2.92 to 2.95 Å. The guest has a host atom's site at a charge of 0 but not at +1, so the zero-phonon line and any relaxation energy include that rearrangement, which a capture may not bring about.", "Where Mn has a partly filled d or f shell, its levels are less sure, since its starting structures and spins come mostly from semilocal functionals, and a hybrid too can misplace such a shell."]}, "run_times": ["HSE06 single point, with a search for lower states, in our DFT code (48 atoms): 184 s on 8 vCPUs (AMD EPYC).", "HSE06 relaxation, with a search for lower states, in our DFT code, 8 runs (48 to 49 atoms): 74 to 1,400 s each on 8 vCPUs (AMD EPYC, Intel Xeon).", "HSE06 band edges of the host in our DFT code, 2 runs (8 atoms): 12 s each on 16 vCPUs (AMD EPYC).", "HSE06 relaxation of the host's own cell in our DFT code (8 atoms): 14 s on 8 vCPUs (AMD EPYC).", "DD-RSH-CAM single point, with a search for lower states, in our DFT code (48 atoms): 190 s on 8 vCPUs (AMD EPYC).", "DD-RSH-CAM relaxation, with a search for lower states, in our DFT code, 10 runs (48 to 49 atoms): 203 to 3,473 s each on 8 vCPUs (AMD EPYC, Intel Xeon).", "DD-RSH-CAM band edges of the host in our DFT code, 2 runs (8 atoms): 10 to 16 s each on 16 vCPUs (AMD EPYC, Intel Xeon).", "DD-RSH-CAM relaxation of the host's own cell in our DFT code (8 atoms): 29 s on 8 vCPUs (Intel Xeon).", "HSE06 relaxation, with a search for lower states, in our DFT code, 3 runs (49 atoms): 19 to 22 s each on one H100.", "HSE06 single point, with a search for lower states, in our DFT code (49 atoms): 14 s on one H100.", "DD-RSH-CAM relaxation, with a search for lower states, in our DFT code, 3 runs (49 atoms): 29 to 31 s each on one H100.", "DD-RSH-CAM single point, with a search for lower states, in our DFT code (49 atoms): 22 s on one H100.", "HSE06 single point of a reference in our DFT code (29 atoms): 716 s on 8 vCPUs (AMD EPYC).", "r²SCAN single point, with a search for lower states, in our DFT code, 4 runs (48 to 49 atoms): 32 to 156 s each on 8 vCPUs (AMD EPYC, AMD EPYC 9755).", "r²SCAN single point of a reference in our DFT code (29 atoms): 75 s on 8 vCPUs (AMD EPYC)."]}